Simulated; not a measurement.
{"formula": "La2CoFeO6", "space_group": "R-3", "property": "quasiparticle band gap", "method": {"name": "G₀W₀ from r²SCAN, without phonons or spin–orbit coupling, but for the values that name the coupling", "program": "VASP 6.6.1", "known_error": "In our tests on 16 magnetic insulators of 3d metals, G₀W₀ from r²SCAN missed the measured gap, mostly an optical one, by 0.35 eV on average and by 1.1 at worst, and was usually too narrow."}, "notes": ["The d orbitals of Fe are filled as in the ground state, but neither r²SCAN nor G₀W₀ has a U.", "The least direct gap is taken within one spin.", "VASP gives the quasiparticle levels, in the ground state's magnetic order, and our own scripts extrapolate them in k-points and basis and interpolate them between k-points.", "Coordinates of k are in the reciprocal axes of the conventional cell.", "The remaining notes are on the crystal's structure and ground state.", "r²SCAN+U can choose the wrong magnetic order, or give one to a crystal that really has none."], "values": {"band_gap_eV": 1.92, "gap_type": "indirect, but nearly direct", "valence_top_at": "zone-boundary point k = (0, 0.5, 1)", "conduction_bottom_at": "Γ", "least_direct_gap_eV": 1.99, "least_direct_gap_at": "zone-boundary point k = (0, 0.5, 1)", "numerical_error_eV": 0.11, "band_gap_with_spin_orbit_eV": 1.91, "band_gap_in_r²SCAN_eV": 1.2, "distance_between_the_two_spins'_valence_tops_eV": 0.2, "distance_between_the_two_spins'_conduction_bottoms_eV": 0.44, "quasiparticle_weight_at_valence_top": 0.65, "quasiparticle_weight_at_conduction_bottom": 0.66}, "structure": {"cell": {"a": 5.506, "c": 13.234}, "sites": [["La", "6c", 0, 0, 0.2491], ["Co", "3a", 0, 0, 0], ["Fe", "3b", 0, 0, 0.5], ["O", "18f", 0.0061, 0.4447, 0.7491]], "relaxed_in": "r²SCAN+U (U = 2.3 eV on Co and 2.5 eV on Fe)", "starting_structure": "a calculated one from the Open Quantum Materials Database"}, "ground_state": {"method": "r²SCAN+U", "program": "our DFT code", "energy_above_hull_meV_per_atom": 0, "band_gap_eV": 2.07, "magnetic_order": "ferromagnetic"}, "notes_on_the_results": {"notes": ["Both edges belong to the minority spin.", "In r²SCAN+U the valence-band top lies elsewhere, at the zone-boundary point k = (0.5, 0, 0.5).", "The valence top of the minority spin lies 0.20 eV above the other spin's, and the conduction bottom of the minority spin lies 0.44 eV below the other spin's. The two bottoms lie 0.24 eV apart in r²SCAN+U and 0.54 eV apart in r²SCAN. In r²SCAN+U the valence top belongs to the other spin.", "By their charge within the atoms' spheres, the states at the top are 65% Co d and 20% O p, and those at the bottom 52% Fe d and 34% Co d. Those at the other spin's bottom are 68% Co d and 14% O p. In these runs r²SCAN's own gap is 1.20 eV, and these two states lie 1.34 eV apart in it. The electrons' permittivity ε∞, in the RPA on r²SCAN's orbitals, is 7.8 on the finest mesh, and 8.5 on the one before. The quasiparticles' weights Z are 0.65 at the top and 0.66 at the bottom.", "Convergence: meshes of 8 and 12 k-points, with the screening and the empty bands cut off at 100 eV, put the two edge states 2.28 eV apart. Extrapolating the mesh changes that by +0.01 eV, and extrapolating the basis by −0.37 eV. These steps are numerical, and only their sum is G₀W₀'s gap. The basis's effect was found on a coarse mesh, with cutoffs of up to 400 eV, and carried to these states by a fit on their orbitals. The gap's numerical error is about ±0.11 eV, mostly from the basis. The error of the conduction bottoms' distance is about ±0.11 eV.", "With spin–orbit coupling and the spins along c, the gap is 1.91 eV and the two spins' conduction bottoms lie 0.43 eV apart. The shifts are those of like states in self-consistent r²SCAN+U, at the edges' k-points and others near them in energy. That run has a U of 4 eV, starts from the collinear filling of the d orbitals, and tries no other."]}, "run_times": {"this_property": ["Our DFT code, r²SCAN+U single point with band energies (10 atoms, 392 k-points, bands at 4 k-points, spin-polarised): 41 s on 16 vCPUs (Intel Xeon)."]}}